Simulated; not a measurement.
{"formula": "MgInGaTe4", "space_group": "I-4", "property": "phonon spectrum", "method": {"name": "harmonic phonons by finite displacements in r²SCAN+rVV10", "program": "The DFT code for the forces and phonopy 4.13 for the interpolation, with our own scripts for the force constants and sums", "known_error": "In our tests of r²SCAN on insulators without moments, the highest optical frequency at Γ, without any longitudinal shift, was typically 1.3% from the measured one (91 crystals) and the entropy at 298 K 1.2% (62), with nine in ten within about 6 and 4%, but one soft polar mode was 30% too low."}, "notes": ["The force constants are from frozen waves at 4 distinct wavevectors, on a superlattice that is at least 12 Å across.", "The LO–TO splitting is from Born charges and ε∞ found by perturbation theory with r²SCAN.", "The optical frequencies at Γ are without the shift of the longitudinal modes.", "The sums over the modes are given whether or not the crystal survives to each temperature, and leave out anharmonicity and thermal expansion.", "An instability between the calculated wavevectors could be missed, as could a weak one to a uniform strain.", "The Debye temperature is that of a Debye spectrum with the same mean frequency, and can lie far from the usual one, which rests on the sound waves.", "The dispersion's lines are in the reciprocal axes of the conventional cell, and run from Γ up to the wave that doubles the primitive cell. A point with * is interpolated, which is least sure for the lowest branches, and can make a real mode imaginary. At ζ = 0 the longitudinal modes have their shift for that direction.", "Wavevectors q are in the reciprocal axes of the conventional cell.", "The values leave out spin–orbit coupling.", "The remaining notes are on the crystal's structure and ground state.", "The gap in r²SCAN+rVV10 is typically 20 to 30% too narrow, by our tests.", "With spin–orbit coupling a gap in r²SCAN+rVV10 is usually too narrow, so it needn't be nearer the real one than the gap without."], "structure": {"cell": {"a": 6.189, "c": 12.177}, "sites": [["Mg", "2a", 0, 0, 0], ["In", "2c", 0, 0.5, 0.25], ["Ga", "2b", 0, 0, 0.5], ["Te", "8g", 0.2128, 0.2621, 0.6313]], "relaxed_in": "r²SCAN+rVV10", "starting_structure": "a calculated one, made by putting other elements into a structure from the Materials Project or the Crystallography Open Database and relaxing it with the learned potential PET-OMat"}, "values": {"has_imaginary_modes": false, "highest_frequency_cm-1": 267, "optical_frequencies_at_gamma_cm-1": [54, 54, 72, 72, 75, 82, 98, 125, 137, 155, 170, 170, 195, 195, 207, 239, 239, 254], "highest_longitudinal_frequency_at_gamma_cm-1": 267, "frequencies_at_zone_boundary_cm-1": {"q = (1/2, 1/2, 0)": [30, 37, 39, 44, 49, 53, 67, 74, 85, 114, 129, 132, 157, 170, 174, 196, 200, 213, 240, 247, 253], "q = (1/2, 0, 1/2)": [35, 44, 50, 54, 62, 66, 68, 76, 83, 98, 116, 129, 153, 173, 175, 199, 203, 207, 240, 244, 251], "q = (0, 0, 1)": [41, 41, 47, 47, 61, 62, 62, 64, 65, 96, 126, 137, 164, 170, 170, 198, 198, 208, 246, 246, 266]}, "dispersion_cm-1": {"(ζ, 0, 0)": {"ζ = 0": [0, 0, 0, 54, 54, 72, 72, 75, 82, 98, 125, 137, 155, 170, 175, 195, 203, 207, 239, 254, 254], "ζ = 1/4*": [24, 27, 35, 54, 61, 64, 68, 77, 83, 97, 122, 134, 154, 172, 175, 197, 204, 205, 240, 248, 253], "ζ = 1/2*": [38, 42, 45, 54, 62, 69, 72, 74, 81, 98, 117, 129, 153, 173, 175, 199, 204, 205, 241, 243, 251], "ζ = 3/4*": [41, 43, 50, 53, 61, 63, 64, 70, 72, 98, 123, 131, 159, 172, 173, 200, 201, 207, 244, 248, 255], "ζ = 1": [41, 41, 47, 47, 61, 62, 62, 64, 65, 96, 126, 137, 164, 170, 170, 198, 198, 208, 246, 246, 266]}, "(ζ, ζ, 0)": {"ζ = 0": [0, 0, 0, 54, 54, 72, 72, 75, 82, 98, 125, 137, 155, 170, 175, 195, 203, 207, 239, 254, 254], "ζ = 1/8*": [15, 20, 29, 54, 58, 67, 68, 77, 83, 98, 124, 136, 155, 170, 175, 196, 203, 206, 240, 251, 254], "ζ = 1/4*": [27, 38, 45, 52, 56, 59, 66, 76, 82, 101, 123, 133, 154, 171, 175, 197, 203, 207, 242, 247, 251], "ζ = 3/8*": [31, 42, 43, 50, 50, 56, 61, 77, 82, 110, 127, 132, 156, 171, 174, 197, 201, 211, 242, 247, 250], "ζ = 1/2": [30, 37, 39, 44, 49, 53, 67, 74, 85, 114, 129, 132, 157, 170, 174, 196, 200, 213, 240, 247, 253]}, "(0, 0, ζ)": {"ζ = 0": [0, 0, 0, 54, 54, 72, 72, 77, 84, 98, 125, 137, 164, 170, 170, 195, 195, 210, 239, 239, 267], "ζ = 1/4*": [14, 14, 21, 54, 54, 70, 70, 74, 81, 98, 126, 136, 164, 170, 170, 196, 196, 210, 240, 240, 267], "ζ = 1/2*": [26, 26, 40, 53, 53, 66, 66, 69, 75, 99, 128, 135, 164, 170, 170, 197, 197, 209, 242, 242, 266], "ζ = 3/4*": [36, 36, 50, 50, 56, 63, 63, 64, 69, 98, 127, 137, 164, 170, 170, 198, 198, 208, 245, 245, 266], "ζ = 1": [41, 41, 47, 47, 61, 62, 62, 64, 65, 96, 126, 137, 164, 170, 170, 198, 198, 208, 246, 246, 266]}}, "density_of_states": {"bin_width_cm-1": 20, "percent_of_modes": [0, 7, 17, 15, 5, 4, 8, 4, 10, 5, 9, 0, 14, 0]}, "mean_frequency_cm-1": 129, "mean_frequency_by_element_cm-1": {"Mg": 223, "In": 116, "Ga": 162, "Te": 101}, "debye_temperature_of_the_mean_frequency_K": 248, "widest_gap_cm-1": 26, "branch_groups": [{"branches": 12, "range_cm-1": [0, 137], "kinetic_energy_percent": {"Te": 78, "In": 12}}, {"branches": 3, "range_cm-1": [153, 175], "kinetic_energy_percent": {"In": 50, "Te": 49}}, {"branches": 3, "range_cm-1": [195, 213], "kinetic_energy_percent": {"Ga": 67, "Te": 29}}, {"branches": 3, "range_cm-1": [239, 267], "kinetic_energy_percent": {"Mg": 85, "Te": 11}}], "zero_point_energy_meV_per_atom": 24.0, "vibrational_free_energy_meV_per_atom": {"50 K": 23, "100 K": 16, "200 K": -11, "298 K": -50, "600 K": -211, "1000 K": -485}, "vibrational_entropy_J_per_K_mol_atoms": {"50 K": 8.0, "100 K": 18.3, "200 K": 32.8, "298 K": 42.1, "600 K": 59.2, "1000 K": 71.8}, "isochoric_heat_capacity_J_per_K_mol_atoms": {"50 K": 11.2, "100 K": 18.3, "200 K": 22.8, "298 K": 23.9, "600 K": 24.7, "1000 K": 24.8}, "isochoric_specific_heat_at_298_K_J_per_g_K": 0.233, "mean_on_site_force_constant_N_per_m": {"Mg": 77, "In": 116, "Ga": 126, "Te": 100}, "rms_displacement_along_one_axis_at_298_K_Å": {"Mg": 0.136, "In": 0.128, "Ga": 0.121, "Te": 0.122}, "rms_displacement_along_one_axis_at_0_K_Å": {"Mg": 0.063, "In": 0.044, "Ga": 0.047, "Te": 0.043}, "rms_displacement_by_axis_at_298_K_Å": {"Mg": {"c": 0.145, "perpendicular to c": 0.132}, "In": {"c": 0.12, "perpendicular to c": 0.132}, "Ga": {"c": 0.119, "perpendicular to c": 0.121}, "Te": {"c": 0.123, "perpendicular to c": 0.121}}}, "ground_state": {"method": "r²SCAN+rVV10", "program": "dft", "energy_above_hull_meV_per_atom": 0, "magnetic_order": "none"}, "notes_on_the_results": {"notes": ["The zone's boundary is listed only where a wave doubles the cell. The softest mode there has 64% of its kinetic energy on Te and 26% on In. In moves furthest."]}, "run_times": {"this_property": ["r²SCAN+rVV10 single point, 13 runs (7 atoms, 128 k-points): 18 to 31 s each on 4 vCPUs (AMD EPYC), summing to 6.2 min.", "r²SCAN+rVV10 single point, 38 runs (14 atoms, 64 k-points): 14 to 25 s each on 16 vCPUs (AMD EPYC), summing to 11 min.", "r²SCAN DFPT permittivity and Born charges with their ground state (7 atoms, 75 k-points, 7×7×7 k-mesh for the density and further k-points of its own for the field's response): 74 s on 16 vCPUs (AMD EPYC).", "phonopy, phonon spectrum and thermal properties from given force constants (7 atoms): 3 s on 4 vCPUs (AMD EPYC).", "phonopy, phonon density of states from given force constants (7 atoms): 2 s on 4 vCPUs (AMD EPYC).", "phonopy, phonon dispersion from given force constants (7 atoms): 2 s on 4 vCPUs (AMD EPYC).", "Together these used 3.8 vCPU-hours."]}}